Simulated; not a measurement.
{"step": "C6H6* → cyclo[CCHCHCHCHCH]* + H*", "abbreviations": {"C6H6": "benzene, C6H6"}, "face": "tetragonal WSi₂(112)", "about": "Part of a network of reactions for the thermal atomic layer deposition of WSi2 on itself. The slab was cut from the crystal at rev-vdW-DF2's lattice (a = 3.226, c = 7.858 Å), and is 8.4 Å thick, with its lowest 57% of atoms held and Si outermost. In rev-vdW-DF2 it had the lowest surface energy of 19 endings of 9 low-index faces that aren't polar, each in its smallest cell, at chemical potentials midway between those of the film's equilibria with its two neighbouring solids. In rev-vdW-DF2's tests of this slab with Cl, CO and an adatom, a finer k-mesh than the energies' moved an energy of adsorption by up to 0.005 eV (0.3%), a wider cell (where the site was the same) by 0.04 eV (2.4%), and more held layers by 0.09 eV (5.5%), where the percentages are of those energies' mean size. Its outer atoms shift off their symmetric places, in patterns that lie within 0.02 eV a cell of one another. The film is taken to be this form of the crystal, though it may grow in another, or be amorphous.", "method": "Plane-wave PAW DFT in our DFT code. rev-vdW-DF2 made the structures and vibrations, from starts that learned potentials proposed, and r²SCAN+rVV10, optB88-vdW and RPBE are single points on those structures. optB88-vdW is close kin to rev-vdW-DF2, so their agreement shows little, and RPBE has no dispersion, so it binds large fragments too weakly. A star marks what is adsorbed. Each fragment is alone in its cell on a clean face, where a film that grows is crowded and rough. Energies are electronic, with no zero-point energy unless they say so. The slab is W24Si60, with its lowest 48 atoms held, in a cell of 1.24 nm² by 27.5 Å, with a dipole correction. Its k-mesh is 2×2 shifted for structures and 3×3 for energies, which are extrapolated from a Gaussian smearing of 0.2 eV. Each energy had a search for lower electronic states. rev-vdW-DF2's also tested for a magnet, and the other methods have spin only where it found one. Wavenumbers are with the slab held still, so by the reduced mass the stretch of a bond to one of its atoms is too low, by up to about half where that atom is much the lighter. Reactants and products are each at their lowest found, and apart, from runs that aren't among those timed here. Free molecules and solids were relaxed in rev-vdW-DF2 too, in cells and meshes of their own, and each method has one cutoff for them and the slab. Atoms count as bonded within 1.22 times the sum of their covalent radii plus 0.1 Å, and hollows of different stacking aren't told apart.", "search": "The learned potential PET-MAD began 18 scans and 40 guesses with the bonds half made, and refined the lowest, which it also tried at 24 other places. Another learned potential climbed from 32 copies of the lowest tops. DFT tried 3 of the lowest paths, and a lower one may exist. Moves between sites and conformers are taken to be faster than the step. One calculator jumped between all these structures, which is the likely cause of any warning on its trajectory's energy.", "known_errors": ["Against 15 barriers of small molecules on Ru, Rh, Ir and NiAl, derived from measurements (three are those of functionals that match molecular beams, one of them RPBE), the mean absolute error was 0.41 eV (46% of the mean size) in rev-vdW-DF2, 0.50 (55%) in r²SCAN+rVV10, 0.35 (39%) in optB88-vdW and 0.16 (18%) in RPBE. On average rev-vdW-DF2 put the 7 from the gas 0.56 eV (77%) too low, the 5 splittings on the surface 0.29 eV (31%) too low and the 3 recombinations 0.28 eV (22%) too high. In rev-vdW-DF2, 29 differences between them of over 0.2 eV (0.87 on average) were 58% off, and 86% had the right sign. So rev-vdW-DF2 missed our pass mark (0.2 eV and 25%, with differences under 50% off and 85% right in sign). RPBE met it. Trends between faces are barely tested. No measured case had a halogen, a precursor or a large ligand, or was on Mo or a silicide.", "A random 162 steps were searched again on PET-MAD alone, about three times as hard and from another seed. In rev-vdW-DF2 its top was over 0.1 eV lower (about 14% of a typical barrier) in 24, and that much higher in 11. Only 10 of the lower ones were converged saddles that lead to the products, and those were at most 0.5 eV lower.", "As a test of the program alone, VASP made r²SCAN+rVV10 single points on the same structures for 1099 steps of smaller fragments without spin. Its barriers differed from our DFT code's by a mean 0.004 eV (0.6% of their mean size), and by at most 0.03."], "outcome": "The top is a saddle that was converged on DFT's forces, with a negative curvature along its mode. DFT relaxations from its two sides gave the structures before and after it. Those could stop at 0.05 eV/Å, so either may be a shelf and no true minimum.", "top_above_the_reactants_eV": {"rev-vdW-DF2": 1.36, "r²SCAN+rVV10": 1.44, "optB88-vdW": 1.37, "RPBE": 0.95, "range": "0.49 eV, 38% of their mean size (0.08 eV without RPBE)"}, "top_above_the_free_molecule_eV": {"rev-vdW-DF2": 0.37, "r²SCAN+rVV10": 0.33, "optB88-vdW": 0.38, "RPBE": 1.06, "range": "0.73 eV, 136% of their mean size (0.05 eV without RPBE)", "signs": "agree"}, "reaction_energy_eV": {"rev-vdW-DF2": -0.3, "r²SCAN+rVV10": -0.38, "optB88-vdW": -0.37, "RPBE": -0.82, "range": "0.52 eV, 111% of their mean size (0.08 eV without RPBE)", "signs": "agree"}, "rates": {"about": "By transition-state theory, at kT/h over the highest in free energy of the top and the two sides, with no tunnelling, diffusion or count of equivalent paths. Where two fragments meet, a constant is per site, and is to be multiplied by both coverages. The adsorbate's atoms vibrate harmonically on a rigid slab, with imaginary modes and those under 50 cm⁻¹ raised to that, which understates the entropy of what is loosely bound.", "°C": [200, 300, 400], "forward": {"rev-vdW-DF2_zero_point_change_to_the_top_eV": -0.17, "rev-vdW-DF2_prefactor_over_the_top_at_300_°C_per_s": "1.3e+14", "log10_rate_constant_per_s": {"rev-vdW-DF2": [1.3, 3.6, 5.3], "r²SCAN+rVV10": [0.5, 3.0, 4.7], "optB88-vdW": [1.2, 3.6, 5.2], "RPBE": [5.8, 7.3, 8.4], "range": [5.3, 4.3, 3.7], "range_without_RPBE": [0.8, 0.6, 0.6]}}, "backward": {"rev-vdW-DF2_zero_point_change_to_the_top_eV": -0.09, "rev-vdW-DF2_prefactor_over_the_top_at_300_°C_per_s": "5.9e+12", "log10_rate_constant_per_s": {"rev-vdW-DF2": [-4.0, -1.0, 1.1], "r²SCAN+rVV10": [-5.7, -2.4, -0.1], "optB88-vdW": [-4.9, -1.8, 0.4], "RPBE": [-5.1, -1.9, 0.3], "range": [1.7, 1.4, 1.2], "range_without_RPBE": [1.7, 1.4, 1.2]}}, "from_the_gas": {"about": "Of an ideal gas that is trapped at every collision, and then either leaves or takes this step, on 15 sites a nm².", "collisions_per_site_and_s_at_10_Pa": [9100.0, 8300.0, 7700.0], "log10_chance_per_collision": {"rev-vdW-DF2": [-5.8, -5.2, -4.7], "r²SCAN+rVV10": [-5.3, -4.8, -4.4], "optB88-vdW": [-5.9, -5.3, -4.8], "RPBE": [-13.1, -11.3, -9.9], "range": [7.8, 6.5, 5.5], "range_without_RPBE": [0.6, 0.5, 0.4]}}}, "in_rev-vdW-DF2": {"apart": {"C6H6*": "C to 1 Si (×2)", "cyclo[CCHCHCHCHCH]*": "C to 1 Si", "H*": "H to 1 Si"}, "along_the_path": {"before": {"eV_against_the_top_on_the_structures_mesh": -0.98, "parting_C9–H10_Å": 1.09, "bonded": "no bond to the slab"}, "top": {"eV_against_the_top_on_the_structures_mesh": 0.0, "parting_C9–H10_Å": 1.38, "bonded": "C to 1 Si; H to 1 Si"}, "after": {"eV_against_the_top_on_the_structures_mesh": -1.01, "parting_C9–H10_Å": 3.19, "bonded": "C to 1 Si; H to 1 Si"}}, "at_the_top": {"bonds_to_the_slab_Å": {"C9–Si(s)": [1.98], "H10–Si(s)": [1.88]}, "own_bonds_Å": {"C1–C3": 1.4, "C3–C5": 1.4, "C5–C7": 1.39, "C7–C9": 1.43, "C9–H10": 1.38, "C1–C11": 1.39, "C9–C11": 1.43}, "bader_charge_e": -0.52, "bader_charges_e": {"C1": -0.01, "C3": -0.01, "C5": -0.01, "C7": -0.02, "C9": -0.6, "C11": -0.02}, "work_function_eV": {"clean": 4.63, "with_it": 4.05}, "largest_move_of_a_slab_atom_Å": 0.38, "wavenumbers_cm-1": "906i 43 56 72 161 204 211 380 446 603 632 662 721 796 873 903 932 961 974 981 1015 1037 1076 1150 1173 1279 1330 1420 1445 1532 1570 3051 3058 3079 3085 3102", "structure_Å": "C1 0.00 0.00 3.96; H2 0.51 0.82 4.48; C3 -0.70 -0.96 4.70; H4 -0.73 -0.90 5.79; C5 -1.34 -2.02 4.04; H6 -1.87 -2.78 4.62; C7 -1.30 -2.10 2.66; H8 -1.83 -2.92 2.15; C9 -0.62 -1.13 1.88; H10 -1.52 -0.59 0.98; C11 0.06 -0.08 2.58; H12 0.63 0.66 2.01; Si(s) 0.01 -1.61 0.06; Si(s) -2.69 -0.77 -0.48"}}, "notes": ["In RPBE the reactant lies above the free molecule at this structure, so that method's rates here mean little.", "No barrier was sought between the gas and its adsorbed state."], "run_times": ["a search for a fragment's poses with the learned potential PET-MAD (96 atoms): 724 s on 16 vCPUs (AMD EPYC).", "a search for a step's saddles with the learned potential PET-MAD (96 atoms): 737 s on 16 vCPUs (AMD EPYC).", "rev-vdW-DF2 search for a saddle and its ends in our DFT code, with the learned potential PET-MAD choosing the steps, 2 runs (96 atoms): 998 to 1,817 s each on 16 vCPUs (Intel Xeon).", "rev-vdW-DF2 relaxation of a slab in our DFT code (84 atoms): 26 s on 16 vCPUs (AMD EPYC).", "rev-vdW-DF2 single point on a slab in our DFT code, with a search for lower electronic states, 3 runs (84 to 96 atoms): 15 to 377 s each on 16 vCPUs (AMD EPYC, Intel Xeon).", "r²SCAN+rVV10 single point on a slab in our DFT code, with a search for lower electronic states, 2 runs (84 to 96 atoms): 90 to 121 s each on 16 vCPUs (AMD EPYC).", "optB88-vdW single point on a slab in our DFT code, with a search for lower electronic states, 2 runs (84 to 96 atoms): 30 to 152 s each on 16 vCPUs (AMD EPYC, Intel Xeon).", "RPBE single point on a slab in our DFT code, with a search for lower electronic states, 2 runs (84 to 96 atoms): 39 to 51 s each on 16 vCPUs (Intel Xeon).", "searches for saddles and their ends with a learned potential, and not DFT (96 atoms): 10 s on one shared H100.", "rev-vdW-DF2 force constants of an adsorbate by finite differences in our DFT code, 2 runs (96 atoms): 1,287 to 1,373 s each on 16 vCPUs (Intel Xeon)."]}